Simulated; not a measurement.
{"title": "As₂(g) → As₂*, on GaSb(110)", "sort": "adsorption of a growth species", "process": "epitaxy on GaSb from the vapour, or its doping, pretreatment or contamination", "equation": "As₂(g) → As₂*", "surface": "GaSb(110): unreconstructed, and the face of cleavage rather than the usual one of growth. It is clean. In the equation, * marks a group on the surface.", "molecules": ["diarsenic"], "series": [{"series": "adsorption of a growth species, as the crystal changes (reaction: As₂(g) → As₂*; face: (110); cover: none)", "what_changes": "the crystal", "here": "GaSb"}, {"series": "adsorption of a growth species, as the reaction changes (crystal: GaSb; face: (110); cover: none)", "what_changes": "the reaction", "here": "As₂(g) → As₂*"}], "method": {"slab": "The slab has 5 atomic layers, and was built at the bulk's r²SCAN+rVV10 lattice constants. Its lowest layer is held, as is the underside's ending of H. The top's reconstruction and cover were chosen, and weren't tested against others. For this record DFT relaxed all but the 24 held atoms of the slab's 72 (Ga₃₀Sb₃₀H₁₂), in a periodic cell of 12.95 by 12.21 Å at 90° (1.58 nm²) that is 25 Å high.", "dft": "Plane-wave PAW DFT in our DFT code, with a cutoff of 510 eV (around which the plane waves fade out), a 2×2 mesh of k-points shifted from Γ by 0.5 and 0.5 of a step, Gaussian smearing of 0.02 eV and a dipole correction. Each gas is one molecule in a box, at the same cutoff. Structures were converged on r²SCAN+rVV10's own forces, to 0.03 eV/Å unless a doubt says otherwise, by our optimiser, in which a learned potential only chooses the next point. Each energy is then a single point with a search for lower electronic states, magnetic ones included. The values in HSE06-D3(BJ), rev-vdW-DF2, RPBE and ωB97M-V are such single points on r²SCAN+rVV10's structures, and not those methods' own minima or saddles. RPBE has no dispersion term, so can put a state that dispersion binds, as it does a large adsorbed molecule, far too high.", "search": "Where a state's sites or forms were searched, that was done with the potential PET-MAD (PET-MAD-S 1.6, learned from r²SCAN without spin), with D3(BJ) added. DFT relaxed the lowest few, and its lowest is given, passing over any that were seen to have split or swapped atoms. A lower form may exist."}, "known_errors": ["This sort of step hasn't been checked against measurements. Where 17 of our saddles' energies from the gas were set against experiments, mostly for small molecules on silicon and metals, r²SCAN+rVV10 was off by 0.38 eV on average (70% of their mean size), and too low in 16. On the same structures the error was 0.30 eV (55%) in rev-vdW-DF2, 0.28 eV (51%) in RPBE.", "On our structures, mostly of non-metals, VASP's single points repeated 133 of r²SCAN+rVV10's barriers to 0.008 eV on average (1% of their mean size), and 159 reaction energies to 0.012 eV (1%). A finer k-mesh moved such values by under 0.01 eV on average (under 1%), and by 0.17 eV at most.", "Energies are electronic ones, extrapolated to no smearing, with no zero-point, thermal or entropy terms and no spin–orbit coupling. They hold for this slab and coverage, and the slab's size wasn't varied for this case."], "doubts": ["Some of these results are doubtful; see the notes after them."], "values": [{"quantity": "adsorption energy", "definition": "The energy with the molecule in the lowest place that was found, less that of the surface and the molecule apart, so it's negative where it binds. No path from the gas was calculated.", "eV": {"r²SCAN+rVV10": -1.57, "HSE06-D3(BJ)": -1.97, "rev-vdW-DF2": -1.41, "RPBE": -0.62}, "agreement": "The slab's 3 methods with dispersion agree on the sign, and span 0.56 eV, or 36% of r²SCAN+rVV10's value. RPBE, without dispersion, has the same sign as r²SCAN+rVV10."}], "states": {"about": "All of these are r²SCAN+rVV10's, unless a key names another method. An atom's number is its place in the cell, and a bonded neighbour is any atom within about 1.3 times the sum of the covalent radii, which at a saddle can be a mere contact. A slab's gap and edges are those of the whole thin slab at its k-points, surface states and underside included, so they aren't the material's own. Those points omit Γ, so they can overstate even the slab's gap, and serve only to compare states. Where a molecule has no bound empty level, its LUMO is a state of its box. The dipole is the whole cell's, and is positive where its positive end is on top.", "each": [{"state": "the surface", "formula": "Ga₃₀Sb₃₀H₁₂", "forms_relaxed_by_dft": 1, "gap_eV": {"r²SCAN+rVV10": 1.35, "HSE06-D3(BJ)": 1.69}, "band_edges_from_the_vacuum_eV": {"r²SCAN+rVV10": {"highest_filled": -5.06, "lowest_empty": -3.72}, "HSE06-D3(BJ)": {"highest_filled": -5.2, "lowest_empty": -3.51}}, "dipole_e_Å": 0.03}, {"state": "As₂ in the gas", "formula": "As₂", "bonded_neighbours_Å": {"As1": "As2 2.09", "As2": "As1 2.09"}, "bader_charges_e": {"As1": 0.0, "As2": 0.0}, "homo_lumo_gap_eV": {"r²SCAN+rVV10": 3.47, "HSE06-D3(BJ)": 4.04}}, {"state": "As₂ on the surface", "formula": "Ga₃₀Sb₃₀As₂H₁₂", "forms_relaxed_by_dft": 8, "bonded_neighbours_Å": {"As73": "As74 2.41, Ga2 2.66, Sb4 2.70", "As74": "As73 2.41, Ga1 2.42, Sb13 2.73"}, "bader_charges_e": {"As73": -0.26, "As74": -0.28}, "gap_eV": {"r²SCAN+rVV10": 1.14, "HSE06-D3(BJ)": 1.47}, "band_edges_from_the_vacuum_eV": {"r²SCAN+rVV10": {"highest_filled": -5.05, "lowest_empty": -3.92}, "HSE06-D3(BJ)": {"highest_filled": -5.19, "lowest_empty": -3.71}}, "dipole_e_Å": -0.06, "positions_Å": "Ga1 -0.01 -0.79 16.10; Ga2 3.88 0.05 15.91; Sb4 2.37 4.26 15.94; Sb13 0.06 1.56 13.88; As73 2.54 1.90 17.26; As74 0.25 1.57 16.60"}]}, "notes_on_the_results": {"doubts": ["As DFT relaxed the state “As₂ on the surface”, Ga2–As73 formed."]}, "run_times": ["relaxations with the learned potential PET-MAD and D3(BJ) (74 atoms): 103 s on 8 vCPUs (AMD EPYC).", "r²SCAN+rVV10 relaxation in our DFT code, with the learned potential PET-MAD choosing the steps, 9 runs (72 to 74 atoms): 76 to 455 s each on 16 vCPUs (AMD EPYC, Intel Xeon).", "r²SCAN+rVV10 single point in our DFT code, with a search for lower electronic states, 9 runs (72 to 74 atoms): 126 to 886 s each on 16 vCPUs (AMD EPYC, AMD EPYC 9755, Intel Xeon).", "rev-vdW-DF2 single point in our DFT code, with a search for lower electronic states, 2 runs (72 to 74 atoms): 119 to 161 s each on 16 vCPUs (AMD EPYC).", "RPBE single point in our DFT code, with a search for lower electronic states, 2 runs (72 to 74 atoms): 113 to 304 s each on 16 vCPUs (AMD EPYC, Intel Xeon).", "HSE06-D3(BJ) single point in our DFT code, with a search for lower electronic states, 2 runs (72 to 74 atoms): 23 to 24 s each on one H100.", "ωB97M-V single point in our DFT code, with a search for lower electronic states (72 atoms): 3,979 s on 16 vCPUs (AMD EPYC).", "r²SCAN+rVV10 relaxation of a molecule in our DFT code, with the learned potential PET-MAD choosing the steps (2 atoms): 14 s on 8 vCPUs (AMD EPYC).", "r²SCAN+rVV10 single point of a molecule in our DFT code, with a search for lower electronic states (2 atoms): 20 s on 8 vCPUs (AMD EPYC).", "rev-vdW-DF2 single point of a molecule in our DFT code, with a search for lower electronic states (2 atoms): 10 s on 8 vCPUs (AMD EPYC).", "RPBE single point of a molecule in our DFT code, with a search for lower electronic states (2 atoms): 8 s on 8 vCPUs (AMD EPYC).", "HSE06-D3(BJ) single point of a molecule in our DFT code, with a search for lower electronic states (2 atoms): 11 s on 8 vCPUs (AMD EPYC).", "ωB97M-V single point of a molecule in our DFT code, with a search for lower electronic states (2 atoms): 32 s on 8 vCPUs (AMD EPYC)."]}